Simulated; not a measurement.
{"formula": "Sr2ScWO6", "space_group": "P-1", "property": "lattice thermal conductivity", "of": {"temperature_K": 300}, "method": {"name": "harmonic phonons by finite displacements in r²SCAN+U", "program": "Our DFT code for the forces and phonopy 4.13 for the interpolation, with our own scripts for the force constants and sums", "known_error": "In our tests of r²SCAN, 11 of 136 crystals with a measured structure had an imaginary mode, and in 7 crystals whose lowest mode was at 20i to 73i cm⁻¹, VASP's lay within 9 cm⁻¹ of it."}, "notes": ["Wavevectors q are in the reciprocal axes of the conventional cell.", "The values leave out spin–orbit coupling.", "The remaining notes are on the crystal's structure and ground state.", "The crystal's structure is within 0.1 Å of space group C2/m.", "The gap in r²SCAN+U may be too narrow, but a U on Mo or W can also open a gap in a crystal that is really a metal.", "The magnetic orders were compared without spin–orbit coupling, which is strong on W, and can change which is lowest.", "r²SCAN+U can choose the wrong magnetic order, or give one to a crystal that really has none.", "A U can give moments to a compound with one d electron that really has none, as it does the metal SrVO₃, and VO₂, whose ions really pair.", "With a U, an order of the d orbitals can distort a crystal far more than it really does."], "caution": "Some of these results are doubtful; see the notes after them.", "structure": {"cell": {"a": 5.654, "b": 5.661, "c": 5.662, "alpha": 119.35, "beta": 118.98, "gamma": 91.38}, "sites": [["Sr", "2i", 0.2424, 0.7507, 0.4921], ["Sc", "1a", 0, 0, 0], ["W", "1e", 0.5, 0.5, 0], ["O", "2i", 0.2173, 0.7085, 0.9989], ["O", "2i", 0.2219, 0.2203, 0.5089], ["O", "2i", 0.3266, 0.2589, 0.0603]], "relaxed_in": "r²SCAN+U (U = 3 eV on W)", "starting_structure": "a calculated one from the Alexandria database"}, "values": {"conductivity_W_per_m_K": null}, "ground_state": {"method": "r²SCAN+U", "program": "our DFT code", "energy_above_hull_meV_per_atom": 0, "magnetic_order": "antiferromagnetic"}, "notes_on_the_results": {"notes": ["No conductivity was calculated, since the Boltzmann equation needs every phonon to be real.", "There are imaginary modes at 1 of the 8 wavevectors that were calculated. The lowest calculated mode is 28i cm⁻¹ at q = (1/2, 1/2, 1/2). It has 53% of its kinetic energy on Sr and 47% on O. O moves furthest. So the crystal would distort at 0 K, unless zero-point motion prevents it. Heat can make such a structure stable, which harmonic phonons can't show.", "Its d or f orbitals are ordered, and how its modes split depends on which of their states the search found.", "The remaining notes are on the crystal's structure and ground state.", "The crystal's relaxation began in space group C2/m with 10 atoms in the primitive cell, and didn't keep that symmetry.", "The lowest calculated mixture of competing phases rests on the fitted energy of W, with which that metal's compounds are usually off by 0.1 eV for each of its atoms, and seldom by over 0.3. Alloys and other metal-rich compounds of W are left out in r²SCAN+U, and one of them might lower the mixture.", "The pattern of the opposed spins is in doubt, since the order that was lowest in rougher runs seems to lack a change of structure by which the ground state gained."]}, "run_times": {"this_property": ["Our DFT code, r²SCAN+U single point, 151 runs (spin-polarised): from 26 s (20 atoms, 96 k-points) to 2.4 min (40 atoms, 48 k-points) on 16 vCPUs (AMD EPYC), summing to 3.2 h.", "Our DFT code, PBEsol+U single point, 4 runs (20 atoms, spin-polarised): from 13 s (24 k-points, light settings) to 24 s (36 k-points) on 4 vCPUs (AMD EPYC), summing to 74 s.", "Our DFT code, PBEsol+U single point (20 atoms, 150 k-points, spin-polarised): 25 s on 16 vCPUs (AMD EPYC).", "Our DFT code, PBEsol+U search for the lowest filling of the orbitals, 2 runs (20 atoms, 12 k-points, spin-polarised, light settings): 9 to 44 s each on 4 vCPUs (AMD EPYC).", "Our DFT code, PBEsol+U relaxation (20 atoms, 36 k-points, spin-polarised, 8 steps): 20 s on 16 vCPUs (AMD EPYC).", "Our DFT code, PBEsol+U single point with band energies, 2 runs (20 atoms, 150 k-points, spin-polarised): 27 s (bands at 51 k-points) and 29 s (bands at 148 k-points) on 16 vCPUs (AMD EPYC).", "Our DFT code, PBEsol+U DFPT permittivity and Born charges with their ground state (20 atoms, 60 k-points, further k-points of its own for the field's response, spin-polarised): 2.1 min on 16 vCPUs (AMD EPYC).", "phonopy, phonon spectrum and thermal properties from given force constants (10 atoms): 4 s on 4 vCPUs (Intel Xeon).", "phonopy, phonon density of states from given force constants (10 atoms): 2 s on 4 vCPUs (Intel Xeon).", "Together these used 52 vCPU-hours."]}}